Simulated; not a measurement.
{"formula": "Sr6AgAu2N", "space_group": "P2_1/c", "property": "orbital make-up of the electronic states", "method": {"name": "r²SCAN, with Löwdin's projections of the states", "program": "our DFT code", "known_error": "In our tests on 61 crystals, our DFT code and VASP agreed within 0.05 eV on a centre and 1 point on a share nine times in ten, but another choice of orbitals often changes a share by 10 to 60% of itself, and typically moves a centre by 0.1 eV, or by 0.3 for an early metal's d and 0.7 for a metal's p."}, "notes": ["Our DFT code projects the states on free atoms' orbitals, made orthogonal by Löwdin's method, and our own script averages over energy, so counts and shares are approximate.", "A shell's centre is the mean energy of the middle 80% of its filled states, over all its element's atoms, and its marks are the means around their 10% and 90% points. Its count includes its share of the bonds, so a formally empty shell has one too.", "What a shell has below the lowest energy that is counted, as in the 2s bands of N, O and F, is left out, so its count can be short.", "Energies are from the Fermi level, and states are counted down to −12 eV. A shell may have gaps between its marks, so its centre is a mean and needn't be a level. Weight in a distant band can pull a mark far out, and the centre too.", "Densities of states are of both spins, and are converged to about 5%, except beside narrow peaks and in dips. Those at the Fermi level are averaged over about 0.1 eV, so beside a steep edge they take in its tail.", "The rest of the states lies in shells that aren't named, such as most elements' outer s, or in no orbital, as between the atoms. Most metals' empty p shells aren't projected on, so their neighbours' counts and shares take in part of that weight.", "The empty d shell of Sr is projected on for the shares, and not for the counts.", "The d shell of Sr is wide enough to take in part of the neighbours' states, so its weight at the Fermi level can be too high.", "These states are calculated without spin–orbit coupling, which would split Au 5d."], "values": {"filled_shells": {"Ag 4d": {"electrons_per_atom": 9.9, "centre_eV": -5.13, "lower_mark_eV": -5.2, "upper_mark_eV": -5.0}, "Au 5d": {"electrons_per_atom": 9.9, "centre_eV": -4.55, "lower_mark_eV": -4.7, "upper_mark_eV": -4.4}, "N 2p": {"electrons_per_atom": 4.9, "centre_eV": -2.05, "lower_mark_eV": -2.4, "upper_mark_eV": -1.2}}, "states_at_the_fermi_level_per_eV_per_atom": 0.53, "mean_states_per_eV_per_atom_in_ranges_from_the_fermi_level": {"−1.5 to 0 eV": 0.4, "−0.3 to 0 eV": 0.58, "0 to 0.3 eV": 0.52, "0 to 1.5 eV": 0.71}, "shares_at_the_fermi_level_percent": {"Sr 4d": 61, "N 2p": 4, "Au 5d": 1, "the rest": 34}, "states_at_the_fermi_level_per_eV_per_atom_of_its_element": {"Sr 4d": 0.54, "Ag 4d": 0.015, "Au 5d": 0.027, "N 2p": 0.2}}, "structure": {"cell": {"a": 7.393, "b": 8.086, "c": 12.578, "beta": 122.4}, "sites": [["Sr", "4e", 0.1508, 0.1619, 0.4431], ["Sr", "4e", 0.2837, 0.7109, 0.4323], ["Sr", "4e", 0.4114, 0.0425, 0.2733], ["Ag", "2a", 0, 0, 0], ["Au", "4e", 0.1942, 0.1042, 0.7371], ["N", "2d", 0.5, 0, 0.5]], "relaxed_in": "r²SCAN", "starting_structure": "a calculated one from the Alexandria database"}, "ground_state": {"method": "r²SCAN", "program": "our DFT code", "energy_above_hull_meV_per_atom": 69, "magnetic_order": "none"}, "notes_on_the_results": {"notes": ["Within 1.5 eV of the Fermi level the density of states, per eV and atom and averaged over about 0.1 eV, is highest (0.94) at +0.80 eV. Within 1.5 eV of the Fermi level it is lowest (0.034) at the lower end of that range."]}, "run_times": {"this_property": ["Our DFT code, r²SCAN single point with density of states, 2 runs (20 atoms, 100 k-points, 504-point k-mesh for the density of states): 2.5 to 2.8 min each on 16 vCPUs (Intel Xeon).", "Of these, the runs added for the analysis of the shells (methods run: r²SCAN) used 45 vCPU-minutes.", "Of these, the runs added for the analysis of the Fermi level (methods run: r²SCAN) used 40 vCPU-minutes.", "A calculation may also rest on runs that weren't added for it."]}}